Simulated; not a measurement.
{"formula": "BaRh2In3", "space_group": "Cmcm", "property": "Bader charges", "method": {"name": "r²SCAN, with Bader's analysis of the density", "program": "our DFT code", "known_error": "In our tests on over 100 crystals, our DFT code's and VASP's mean charges of an element differed by 0.01 e in the median, and by about 0.3 e at most, in perchlorates, where our DFT code's match a calculation with all the electrons."}, "notes": ["Sites are numbered by element in the order of the structure's list, and are given only where an element's atoms differ by 0.05 e or more.", "A Bader charge is not an oxidation state: in a salt it's usually smaller, and in an alloy it also counts how the atoms share the space.", "Our own script averages the atoms' charges, and gives any maximum of the density on a bond between two like atoms of a non-metal or metalloid to those atoms.", "Electrons between the atoms, as in an electride, count as an atom's unless the density has a maximum there."], "values": {"mean_charges_e": {"Ba": 1.21, "Rh": -0.84, "In": 0.16}, "charges_of_unlike_sites_e": {"In1": 0.24, "In2": 0.12}, "mean_basin_volumes_Å3": {"Ba": 28.8, "Rh": 22.4, "In": 22.7}}, "structure": {"cell": {"a": 11.277, "b": 8.423, "c": 5.968}, "sites": [["Ba", "4c", 0, 0.1504, 0.25], ["Rh", "8e", 0.3039, 0, 0], ["In", "4c", 0, 0.557, 0.25], ["In", "8g", 0.1989, 0.78, 0.25]], "relaxed_in": "r²SCAN", "starting_structure": "a calculated one from the Alexandria database"}, "ground_state": {"method": "r²SCAN", "program": "our DFT code", "energy_above_hull_meV_per_atom": 2, "magnetic_order": "none"}, "run_times": {"this_property": ["Our DFT code, r²SCAN single point with Bader charges (12 atoms, 336 k-points): 18 s on 16 vCPUs (AMD EPYC)."]}}